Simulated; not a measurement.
{"material": "amorphous Ti₅₄Sr₂₂Zr₁₅Hf₉ oxide", "family": "amorphous high-κ oxides", "design": {"base": "Ti", "second": "Zr", "second_percent": 15, "third": "Hf", "third_percent": 9, "fourth": "Sr", "fourth_percent": 22, "nitrogen": 0}, "nominal_atomic_percent": {"Hf": 3.24, "O": 64.03, "Sr": 7.91, "Ti": 19.42, "Zr": 5.4}, "method": "One cell of this glass, which learned potentials quenched from the melt and DFT then relaxed. One cell's values scatter about the glass's. Springs kept the hot anions from pairing. So fast a quench leaves more disorder than a real glass has, and the composition may really crystallise or unmix. VASP then calculated the cells in r²SCAN+rVV10 at one k-point, without spin. A cell counts as relaxed if no force is over 0.15 eV/Å. A learned potential proposes how the ions follow a strain or a field, and directions in which it slides are pinned. That can leave one cell's modulus a fifth too high. The moduli are Voigt's averages, an upper bound. Neighbours are counted within 1.32 times the cation's usual distance to its three nearest anions, and their means are over the cations. The mean bond length averages each kind of bond's median. The formation energy is from the elements' crystals and molecules, whose runs had their own cutoff and k-meshes, with no correction. The electrons' responses are plain r²SCAN's. The spectrum is of independent electrons on a finer mesh, with the empty bands raised by HSE06's shift. Tauc's line is fitted where α is 30,000 to 200,000 per cm, and no gap is given where it ends well below the cells' lowest transitions. The index is at 633 nm, from ε∞ in a finite field, with that spectrum's dispersion.", "check_against_measurements": {"summary": "Against measurements on dense films and bulk glasses of oxides and oxynitrides, this method's mean error, and its root-mean-square error in a change, were: density 1% low and 5% (45 cases); Young's modulus 18% low and 21% (29 cases); index 1% high and 3% (34 cases); dielectric constant κ 3% low and 37% (76 cases); Tauc gap 13% low and 23% (31 cases, and 1 with no value). Over amorphous materials of all sorts, they were 1% high and 2% for 50 bond lengths, and 1% high and 13% for 53 coordination numbers. No formation energy or thermal conductivity was compared.", "properties": {"density": {"bar": "met", "least_change_taken_as_resolved": "12%"}, "Young's modulus": {"bar": "missed, with an error in a change of 21% (23% among films), against a bar of 11% and 64% for predicting no change", "least_change_taken_as_resolved": "26%"}, "refractive index": {"bar": "missed, with an error in a change of 4.1% among films, against a bar of 3.5% and 19% for predicting no change", "least_change_taken_as_resolved": "7%"}, "dielectric constant κ": {"bar": "missed, with an error in a change of 37% (45% among films), against a bar of 15% and 90% for predicting no change", "least_change_taken_as_resolved": "57%"}, "Tauc gap": {"bar": "missed, with an error in a change of 23%, against a bar of 9% and 39% for predicting no change", "least_change_taken_as_resolved": "26%"}, "mean bond length": {"bar": "missed, with an error in a change of 2.7% among films, against a bar of 2% and 22% for predicting no change", "least_change_taken_as_resolved": "4%"}, "mean coordination number": {"bar": "missed, with an error in a change of 13% (15% among films), against a bar of 10% and 69% for predicting no change", "least_change_taken_as_resolved": "17%"}}}, "atoms_in_the_cell": {"Hf": 3, "O": 62, "Sr": 8, "Ti": 19, "Zr": 5}, "density_g_per_cm3": 4.708, "youngs_modulus_gpa": 106.768, "mean_coordination": 6.057, "mean_bond_length_angstrom": 2.176, "formation_energy_ev_per_atom": -3.468, "static_dielectric_constant": 18.838, "refractive_index": 2.127, "tauc_gap_ev": 4.51, "bulk_modulus_gpa": 94.833, "shear_modulus_gpa": 40.678, "electronic_dielectric_constant": 4.332, "hse06_gap_between_levels_at_gamma_ev": 4.574, "failures": [], "structure_from_the_learned_potential": {"cubic_cell_side_angstrom": 10.812, "positions_angstrom": {"Hf": [[4.718, 3.758, 9.745], [5.934, 0.625, 3.362], [4.71, 10.773, 6.725]], "O": [[0.77, 4.197, 6.171], [4.006, 3.83, 0.868], [6.121, 4.174, 4.979], [8.754, 8.906, 8.267], [1.891, 8.327, 2.461], [3.048, 10.629, 8.116], [10.018, 0.104, 6.597], [5.128, 4.541, 7.825], [9.284, 2.661, 7.127], [9.963, 2.658, 4.715], [0.625, 9.2, 7.87], [0.209, 6.085, 10.355], [5.782, 10.535, 5.102], [6.266, 1.445, 1.368], [4.382, 6.954, 6.395], [2.85, 3.383, 9.149], [10.458, 7.284, 6.566], [2.138, 6.77, 4.881], [4.662, 2.143, 3.78], [10.811, 6.686, 2.023], [5.432, 7.405, 1.45], [1.834, 7.954, 9.958], [9.591, 8.777, 3.033], [7.822, 0.791, 9.127], [2.261, 3.457, 3.046], [6.456, 7.068, 4.447], [4.475, 10.162, 2.541], [3.833, 9.304, 0.147], [7.046, 9.572, 2.766], [0.1, 9.116, 0.528], [0.517, 9.348, 5.081], [9.047, 0.193, 0.974], [10.23, 5.988, 4.316], [8.464, 5.044, 6.114], [2.223, 6.346, 7.83], [5.878, 9.722, 7.946], [4.239, 1.89, 6.984], [10.548, 3.823, 2.32], [0.479, 1.204, 2.578], [7.61, 1.636, 3.92], [1.686, 1.237, 10.432], [4.535, 5.407, 3.222], [8.845, 5.168, 0.76], [2.639, 6.131, 1.048], [3.539, 4.168, 5.558], [1.271, 1.493, 5.202], [10.305, 5.376, 8.128], [6.823, 2.571, 6.947], [9.41, 3.095, 9.759], [6.665, 2.962, 9.822], [7.988, 6.704, 2.564], [7.883, 5.57, 9.275], [6.362, 4.966, 1.609], [8.145, 4.338, 3.47], [8.158, 8.234, 0.131], [4.523, 1.525, 9.867], [6.346, 10.09, 10.661], [8.426, 8.824, 5.379], [6.338, 7.609, 9.3], [1.122, 1.518, 7.803], [3.236, 9.86, 5.706], [5.098, 5.685, 10.31]], "Sr": [[8.407, 2.672, 1.491], [3.925, 8.062, 8.841], [1.579, 3.87, 0.503], [2.217, 10.598, 1.527], [9.593, 0.159, 4.132], [10.399, 0.18, 9.497], [4.149, 8.162, 4.15], [6.739, 6.49, 7.02]], "Ti": [[5.22, 9.217, 1.131], [9.719, 9.129, 6.695], [7.773, 8.238, 3.736], [6.615, 5.451, 3.388], [5.13, 3.398, 6.487], [2.688, 1.51, 9.015], [9.252, 9.285, 1.227], [2.983, 5.917, 6.226], [0.673, 2.605, 3.547], [0.225, 2.495, 6.442], [3.868, 3.733, 3.777], [9.488, 4.959, 9.771], [9.607, 5.42, 2.584], [10.178, 5.496, 6.202], [8.014, 2.453, 8.528], [6.194, 1.135, 10.449], [4.364, 5.605, 1.255], [1.264, 7.429, 0.79], [7.154, 9.164, 9.188]], "Zr": [[0.585, 7.711, 3.883], [0.601, 7.152, 8.558], [1.52, 10.538, 6.526], [8.012, 3.146, 5.279], [7.12, 6.42, 0.244]]}}, "structure_relaxed_by_dft": {"cubic_cell_side_angstrom": 10.822, "positions_angstrom": {"Hf": [[4.726, 3.76, 9.751], [5.937, 0.634, 3.359], [4.708, 10.792, 6.727]], "O": [[0.77, 4.183, 6.161], [4.019, 3.833, 0.873], [6.136, 4.201, 4.99], [8.759, 8.922, 8.287], [1.89, 8.342, 2.46], [3.057, 10.651, 8.116], [10.024, 0.106, 6.597], [5.113, 4.543, 7.834], [9.291, 2.658, 7.136], [9.972, 2.633, 4.724], [0.619, 9.21, 7.88], [0.204, 6.094, 10.372], [5.782, 10.556, 5.103], [6.263, 1.439, 1.367], [4.397, 6.973, 6.399], [2.846, 3.386, 9.175], [10.444, 7.286, 6.598], [2.147, 6.778, 4.88], [4.684, 2.166, 3.8], [0.02, 6.671, 2.033], [5.438, 7.415, 1.444], [1.848, 7.939, 9.968], [9.612, 8.782, 3.023], [7.826, 0.802, 9.132], [2.258, 3.461, 3.053], [6.467, 7.078, 4.455], [4.485, 10.177, 2.527], [3.836, 9.319, 0.135], [7.067, 9.595, 2.786], [0.098, 9.121, 0.515], [0.505, 9.34, 5.102], [9.048, 0.19, 0.976], [10.241, 6.0, 4.326], [8.482, 5.046, 6.121], [2.214, 6.365, 7.812], [5.877, 9.744, 7.954], [4.247, 1.901, 6.973], [10.551, 3.815, 2.335], [0.489, 1.193, 2.593], [7.611, 1.641, 3.925], [1.677, 1.244, 10.448], [4.547, 5.42, 3.227], [8.853, 5.173, 0.767], [2.651, 6.132, 1.052], [3.543, 4.184, 5.555], [1.277, 1.482, 5.214], [10.334, 5.355, 8.138], [6.83, 2.596, 6.96], [9.409, 3.096, 9.787], [6.667, 2.967, 9.837], [8.005, 6.71, 2.577], [7.904, 5.574, 9.275], [6.373, 4.981, 1.623], [8.162, 4.345, 3.479], [8.159, 8.236, 0.13], [4.524, 1.528, 9.874], [6.353, 10.103, 10.66], [8.449, 8.83, 5.377], [6.329, 7.612, 9.296], [1.118, 1.514, 7.815], [3.238, 9.859, 5.712], [5.129, 5.673, 10.327]], "Sr": [[8.395, 2.689, 1.484], [3.912, 8.108, 8.822], [1.578, 3.86, 0.526], [2.213, 10.593, 1.515], [9.588, 0.148, 4.128], [10.392, 0.195, 9.519], [4.159, 8.18, 4.149], [6.741, 6.479, 7.032]], "Ti": [[5.226, 9.226, 1.118], [9.728, 9.144, 6.709], [7.787, 8.247, 3.74], [6.623, 5.46, 3.41], [5.136, 3.408, 6.48], [2.675, 1.517, 9.022], [9.267, 9.287, 1.223], [2.999, 5.931, 6.225], [0.675, 2.595, 3.56], [0.226, 2.489, 6.449], [3.866, 3.748, 3.779], [9.508, 4.964, 9.788], [9.618, 5.42, 2.589], [10.195, 5.499, 6.214], [8.025, 2.466, 8.533], [6.198, 1.138, 10.448], [4.384, 5.603, 1.26], [1.278, 7.419, 0.793], [7.151, 9.167, 9.191]], "Zr": [[0.585, 7.713, 3.884], [0.593, 7.155, 8.574], [1.518, 10.542, 6.528], [8.027, 3.151, 5.281], [7.132, 6.423, 0.239]]}}, "run_times": ["melt and quench on the learned potential PET-MAD-S 1.6 (with VASP's single points, to correct its pressure), 6 runs (97 to 103 atoms): 6,710 to 7,670 s each on 4 vCPUs (AMD EPYC).", "r²SCAN+rVV10 relaxation in VASP, 6 runs (97 to 103 atoms): 359 to 2,051 s each on 16 vCPUs (AMD EPYC, Intel Xeon).", "r²SCAN response to a field in VASP, 4 runs (97 to 100 atoms): 945 to 2,311 s each on 16 vCPUs (AMD EPYC, Intel Xeon).", "r²SCAN+rVV10 force constants in VASP, 4 runs (97 to 100 atoms): 783 to 1,167 s each on 16 vCPUs (AMD EPYC, Intel Xeon).", "r²SCAN+rVV10 elastic constants in VASP, 6 runs (97 to 103 atoms): 1,172 to 2,139 s each on 16 vCPUs (AMD EPYC, Intel Xeon).", "HSE06 levels in VASP, 4 runs (97 to 100 atoms): 304 to 682 s each on 16 vCPUs (AMD EPYC).", "r²SCAN optical spectrum in VASP, 4 runs (97 to 100 atoms): 961 to 1,418 s each on 16 vCPUs (AMD EPYC)."]}